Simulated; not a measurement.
{"formula": "Ca2ZnAs2", "space_group": "Cmc2_1", "property": "lattice thermal conductivity", "of": {"temperature_K": 600}, "method": {"name": "the phonons' Boltzmann equation with three-phonon, four-phonon and isotope scattering, and wave-like tunnelling between branches, on forces from r²SCAN", "program": "Our DFT code, phono3py 4.13 and FourPhonon 1.3, with our own scripts for the force constants", "known_error": "In our test of r²SCAN near 300 K on 44 crystals that are bonded in three dimensions, it lay typically 13% above single crystals' measured values and 50% above polycrystals', and one in ten was off by a factor of 2."}, "notes": ["The crystal is taken as perfectly ordered, and any mixing of its elements on one kind of site, as in a solid solution, would usually lower the conductivity, and greatly if their masses differ widely.", "The conductivity is a mean over directions, for the perfect lattice as it is at 0 K, whether or not that survives to this temperature.", "The force constants were fitted to the forces in 142 randomly displaced supercells, with Born charges found by perturbation theory in our DFT code with r²SCAN.", "The strongest bonds set the cubic forces' share, which says little of a loosely held atom.", "The carriers' medians are weighted by the heat that each mode carries, and that of the free path needn't be the product of the other two. These medians follow whichever modes still carry the heat, so more scattering can raise them.", "Branches are counted from the lowest at each wavevector.", "The phonons' mesh has 810 wavevectors, and a listed mode's share of the heat is that of all its equivalent wavevectors together. The modes nearest Γ also stand for the longer waves that the mesh misses, so their shares, and those of the lowest frequencies, depend on the mesh.", "Tunnelling between branches is in the conductivity, and is left out of the shares of the heat and of the medians.", "An element's sites are numbered in the order in which the structure lists them.", "Wavevectors q are in the reciprocal axes of the conventional cell. After ≡ comes the shortest equivalent one.", "The remaining notes are on the crystal's structure and ground state.", "The gap in r²SCAN is typically 20 to 30% too narrow, by our tests."], "caution": "The crystal's structure or ground state is in some doubt; see the notes after the results.", "values": {"conductivity_W_per_m_K": 1.3, "conductivity_by_axis_W_per_m_K": {"a": 1.8, "b": 0.91, "c": 1.2}, "isotopically_pure_conductivity_W_per_m_K": 1.3, "conductivity_in_100_nm_grains_W_per_m_K": 1.1, "conductivity_by_axis_within_one_100_nm_grain_W_per_m_K": {"a": 1.5, "b": 0.79, "c": 1.1}, "frequency_below_which_heat_is_carried_in_100_nm_grains_cm-1": {"50%": 56, "90%": 153}, "percent_of_heat_by_the_lowest_three_branches_in_100_nm_grains": 70, "lattice_thermal_diffusivity_mm2_per_s": 0.76, "isochoric_heat_capacity_MJ_per_m3_K": 1.72, "heat_carriers": {"median_free_path_nm": 10, "median_speed_km_per_s": 2.4, "median_lifetime_ps": 3.7, "percent_of_heat_capacity_that_carries_half_the_heat": 0.9}, "frequency_below_which_heat_is_carried_cm-1": {"50%": 49, "90%": 143}, "percent_of_heat_by_frequency_cm-1": {"0 to 20": 10, "20 to 40": 30, "40 to 60": 19, "60 to 80": 16, "80 to 100": 6, "100 to 120": 4, "120 to 140": 4, "140 to 160": 4, "160 to 180": 2, "180 to 200": 2, "over 200": 3}, "percent_of_heat_by_branch": {"1": 26, "2": 22, "3": 27, "4": 2, "5": 2, "6": 3, "7 to 30": 19}, "modes_that_carry_the_most_heat": [{"branch": 3, "at": "q = (1/15, 0, 0)", "equivalent_wavevectors": 2, "frequency_cm-1": 29, "speed_km_per_s": 5.3, "lifetime_ps": 20, "percent_of_heat": 3.7}, {"branch": 3, "at": "q = (1/15, 0, 1/9)", "equivalent_wavevectors": 4, "frequency_cm-1": 37, "speed_km_per_s": 5.0, "lifetime_ps": 10, "percent_of_heat": 3.0}, {"branch": 3, "at": "q = (0, 0, 1/9)", "equivalent_wavevectors": 2, "frequency_cm-1": 21, "speed_km_per_s": 3.9, "lifetime_ps": 24, "percent_of_heat": 2.3}, {"branch": 3, "at": "q = (1/15, 1/3, 1/9)", "equivalent_wavevectors": 8, "frequency_cm-1": 49, "speed_km_per_s": 4.6, "lifetime_ps": 3.9, "percent_of_heat": 2.0}, {"branch": 1, "at": "q = (1/15, 0, 1/9)", "equivalent_wavevectors": 4, "frequency_cm-1": 20, "speed_km_per_s": 2.5, "lifetime_ps": 26, "percent_of_heat": 1.9}, {"branch": 1, "at": "q = (0, 0, 1/9)", "equivalent_wavevectors": 2, "frequency_cm-1": 14, "speed_km_per_s": 2.6, "lifetime_ps": 42, "percent_of_heat": 1.9}, {"branch": 3, "at": "q = (0, 1/3, 1/9)", "equivalent_wavevectors": 4, "frequency_cm-1": 39, "speed_km_per_s": 4.2, "lifetime_ps": 7.2, "percent_of_heat": 1.9}, {"branch": 2, "at": "q = (1/15, 1/3, 1/9)", "equivalent_wavevectors": 8, "frequency_cm-1": 29, "speed_km_per_s": 2.8, "lifetime_ps": 9.9, "percent_of_heat": 1.8}], "heat_capacity_weighted_anharmonic_linewidth_percent_of_frequency": 4.0, "cubic_forces_at_classical_thermal_displacements_percent_of_harmonic": 26, "four_phonon_percent_of_heat_carrying_phonons_scattering": 11, "tunnelling_percent_of_conductivity": 20}, "structure": {"cell": {"a": 4.188, "b": 15.888, "c": 7.13}, "sites": [["Ca", "4a", 0, 0.0303, 0], ["Ca", "4a", 0, 0.2037, 0.3334], ["Zn", "4a", 0, 0.4063, 0.1542], ["As", "4a", 0, 0.1706, 0.7426], ["As", "4a", 0, 0.4361, 0.7914]], "relaxed_in": "r²SCAN", "starting_structure": "a calculated one, made by putting other elements into a structure from the Materials Project or the Crystallography Open Database and relaxing it with the learned potential PET-OMat"}, "ground_state": {"method": "r²SCAN", "program": "our DFT code", "energy_above_hull_meV_per_atom": 0, "magnetic_order": "none"}, "notes_on_the_results": {"notes": ["The conductivity would be 12% higher without four-phonon scattering, and unchanged in the relaxation-time approximation.", "Our own correction for the longest sound waves, which phono3py's mesh samples poorly, gives 10% of the conductivity.", "The grains' walls are taken to scatter every phonon. The conductivity in grains includes 0.26 W/(m K) of tunnelling, which was calculated again with the walls' scattering added to the modes' widths. The values by axis within one grain include tunnelling.", "Tunnelling isn't calculated again for the mean values without four-phonon scattering and with one isotope of each element, but is held at 0.26 W/(m K).", "By the fitted force constants, the lowest optical mode at Γ is 85 cm⁻¹, moving the atoms mostly along b, with 53% of its kinetic energy on Zn and 38% on As (24% on As1 and 14% on As2); and the lowest mode of the waves that double the cell, at q = (1, 0, 1/2) ≡ (0, 1, 1/2), is 43 cm⁻¹, with 48% of its kinetic energy on As (37% on As1 and 11% on As2), 33% on Ca (24% on Ca2) and 19% on Zn. A mode can be low because its atoms are heavy, so these shares needn't show which atom is held most loosely.", "A separate calculation of its harmonic spectrum, by frozen waves, found no imaginary mode at its own wavevectors.", "The remaining notes are on the crystal's structure and ground state.", "Only estimates put some other structures of this formula higher, so one may still be lower. They rest partly on a stored DFT result in ABINIT's r²SCAN, shifted by a fit to the scale of our DFT code's r²SCAN, and partly on a structure that a learned potential relaxed, and DFT didn't."]}, "run_times": {"this_property": ["Drawing of randomly displaced supercells: 2 s on 4 vCPUs (AMD EPYC).", "Our DFT code, r²SCAN single point, 96 runs: from 8 s (40 atoms, 2×2×2 k-mesh) to 52 s (50 atoms, 3×3×3 k-mesh) on 16 vCPUs (AMD EPYC), summing to 23 min.", "Our DFT code, r²SCAN single point, 50 runs: from 12 s (30 atoms, 2×2×2 k-mesh) to 36 s (50 atoms, 4 k-points) on 4 vCPUs (AMD EPYC), summing to 20 min.", "Our DFT code, r²SCAN DFPT permittivity and Born charges with their ground state (10 atoms, 135 k-points, 450-point k-mesh for the density and further k-points of its own for the field's response): 92 s on 16 vCPUs (AMD EPYC).", "phono3py and FourPhonon, phonon Boltzmann transport with three-phonon scattering and randomly sampled four-phonon processes, after a fit of force constants to given forces (10 atoms, 810 three-phonon q-points): 3.1 min on 16 vCPUs (AMD EPYC).", "Together these used 8.7 vCPU-hours."]}}